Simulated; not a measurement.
{"fragment": "SiH3CH3", "formula": "SiCH6", "covered_by": "Cl*, 14 in the cell, or 8.9 a nm²", "face": "IrSi(011)", "about": "Part of a network of reactions for the thermal atomic layer deposition of IrSi on itself. The slab was cut from the crystal at rev-vdW-DF2's lattice (a = 5.556, b = 3.295, c = 6.265 Å), and is 7.4 Å thick, with its lowest 50% of atoms held and Si outermost. In rev-vdW-DF2 it had the lowest surface energy, by only 1 to 3%, of 38 endings of 9 low-index faces that aren't polar, each in its smallest cell, at chemical potentials midway between those of the film's equilibria with its two neighbouring solids. In rev-vdW-DF2's tests of this slab with Cl, CO and an adatom, a finer k-mesh than the energies' moved an energy of adsorption by up to 0.03 eV (1.6%), and more held layers by 0.07 eV (4.1%), where the percentages are of those energies' mean size.", "method": "Plane-wave PAW DFT in our DFT code. rev-vdW-DF2 made the structures and vibrations, from starts that learned potentials proposed, and r²SCAN+rVV10, optB88-vdW and RPBE are single points on those structures. optB88-vdW is close kin to rev-vdW-DF2, so their agreement shows little. RPBE has no dispersion, so it binds large fragments too weakly, to the slab and to each other. A star marks what is adsorbed. Energies are electronic, with no zero-point energy unless they say so. PET-MAD ran with D3 dispersion. The slab is Ir48Si48, with its lowest 48 atoms held, in a cell of 1.57 nm² by 27.5 Å, with a dipole correction. Its k-mesh is 2×2 shifted for structures and 2×2 shifted for energies, which are extrapolated from a Gaussian smearing of 0.2 eV. Each energy had a search for lower electronic states. rev-vdW-DF2's also tested for a magnet, and the other methods have spin only where it found one. In a bond or a structure the slab's atoms are marked (s) and the layer's (l), and z is from the slab's highest atom under the layer alone. Atoms count as bonded within 1.22 times the sum of their covalent radii plus 0.1 Å, and hollows of different stacking aren't told apart. Wavenumbers are with the slab held still, so by the reduced mass the stretch of a bond to one of its atoms is too low, by up to about half where that atom is much the lighter. The layer is held still too, so the stretch of a heavy atom's bond to one of its light atoms can be several times too low. The layer's copies are spectators, and whatever the equation names is added to them. Every structure has that same count, which stay whole on the slab but are arranged anew, and its energy is taken against the layer alone, as its own search arranged it, which needn't be the lowest way. What is added can squeeze the spectators into the rest of a small cell, which can cost more than on a wide face at this coverage. Only a metal atom that is added, bare or in a complex, may bond to spectators, and not if one of its ligands is their like. Any other bond to one counts as another species, and so as another step. Whether such a layer would form, or last at a process's temperature, isn't tested here.", "the_layer_alone_in_rev-vdW-DF2": {"copies_by_their_bonds": {"Cl to 1 Si": 8, "Cl to 2 Ir": 6}}, "known_errors": ["Against 9 binding energies of H, O and small molecules on Ru, Rh and Ir, derived from measurements, the mean absolute error was 0.33 eV (29% of the mean size) in rev-vdW-DF2, 0.49 (43%) in r²SCAN+rVV10, 0.33 (29%) in optB88-vdW and 0.29 (25%) in RPBE. In rev-vdW-DF2, all of them were too strong. RPBE's error is mostly that of NH₃ and two alkanes, which it binds too weakly or not at all. In rev-vdW-DF2, 7 differences between them of over 0.2 eV (0.61 on average) were 25% off, and 100% had the right sign. So rev-vdW-DF2 missed our pass mark (0.2 eV and 25%, with differences under 50% off and 85% right in sign). Trends between faces are barely tested. No measured case had a halogen, a precursor or a large ligand, or was on Mo or a compound.", "That check is of clean faces. Among spectators only two values were checked, water's binding among O on Ru and CO's barrier to burning among O on Rh (with 0.44 of a layer, against the measured 0.5), and the mean absolute error was 0.18 eV (20% of the mean size) in rev-vdW-DF2, 0.33 (37%) in r²SCAN+rVV10, 0.18 (21%) in optB88-vdW and 0.27 (30%) in RPBE. These are too few for a pass.", "A lower arrangement may exist. A fragment that is no step's reactant has seldom had such a start.", "Of 161 random states and tops on covered faces, a search twice as long from another seed found one lower by over 0.1 eV for 29 (18%), by 1.12 eV at most, and only a higher one for 25. It found one for 1 of the 2 that had none.", "In 14 random cases with no spin in the narrower cells, VASP's r²SCAN+rVV10 gave the saddles' heights over their two ends within 0.008 eV of this program's on average (1.0% of their mean size), and 0.04 eV at worst."], "search": "The learned potential PET-MAD relaxed 56 starts, and then 48 changes to the lowest. The starts brought the free molecule down onto the layer or into a hole in it, or took its poses from the clean face, so a lower form may lie behind a barrier. Another learned potential relaxed the lowest again. DFT relaxed 5 of the proposed structures.", "reaction": "SiH3CH3(g) → SiH3CH3*", "its_energy_eV": {"covered": {"rev-vdW-DF2": -0.26, "r²SCAN+rVV10": -0.26, "optB88-vdW": -0.37, "RPBE": 0.14, "range": "0.51 eV, 198% of their mean size (0.11 eV without RPBE)", "signs": "differ, but only by RPBE's"}, "clean": {"rev-vdW-DF2": -0.39, "r²SCAN+rVV10": -0.49, "optB88-vdW": -0.41, "RPBE": 0.14}}, "rise_from_the_clean_face_eV": {"rev-vdW-DF2": 0.12, "r²SCAN+rVV10": 0.23, "optB88-vdW": 0.04, "RPBE": 0.0, "range": "0.23 eV, of values near zero (0.19 eV without RPBE)", "signs": "too near zero to tell"}, "in_rev-vdW-DF2": {"bonded": "it lies clear of the slab", "bonded_on_the_clean_face": "no bond to the slab", "bonds_to_the_slab_Å": "none, and the nearest contact is 4.41 Å", "own_bonds_Å": {"C1–H2": 1.1, "C1–H3": 1.1, "C1–H4": 1.1, "C1–Si5": 1.88, "Si5–H6": 1.49, "Si5–H7": 1.5, "Si5–H8": 1.49}, "bader_charge_e": 0.01, "bader_charges_e": {"C1": -0.71, "H2": 0.01, "H3": 0.02, "H4": 0.02, "Si5": 2.66, "H6": -0.66, "H7": -0.66, "H8": -0.67}, "work_function_eV": {"the_layer_alone": 5.97, "with_it": 6.0}, "wavenumbers_cm-1": "27 41 52 63 81 92 206 509 513 682 857 859 913 927 931 1242 1409 1411 2150 2151 2154 2946 3024 3024", "to_the_nearest_spectators_Å": ["H3–Cl(l) 3.17", "H4–Cl(l) 3.26", "H7–Cl(l) 3.30"], "structure_Å": "C1 0.00 0.00 4.45; H2 0.37 0.49 5.36; H3 0.69 -0.82 4.20; H4 0.04 0.73 3.63; Si5 -1.74 -0.64 4.71; H6 -2.69 0.48 4.98; H7 -2.23 -1.37 3.50; H8 -1.79 -1.59 5.86; Cl(l) 2.93 -0.69 1.96; Cl(l) 0.85 2.45 0.97; Cl(l) -2.93 -3.45 1.04"}, "doubts": ["Some of these results are doubtful; see the notes after them."], "notes_on_the_results": {"doubts": ["On PET-MAD 8 of 40 starts of SiH3CH3* on the clean face broke up, so it may split as it lands. Its state is only the lowest that stayed whole."]}, "run_times": ["a search for a fragment's layers with the learned potential PET-MAD (120 atoms): 4,595 s on 16 vCPUs (AMD EPYC).", "anneals by molecular dynamics, and relaxations with a learned potential, and not DFT (110 atoms): 106 s on one shared H100.", "relaxations with a learned potential, and not DFT, 2 runs (110 to 118 atoms): 1 to 2 s each on one shared H100.", "rev-vdW-DF2 relaxation of a slab in our DFT code, 9 runs (110 to 118 atoms): 137 to 578 s each on 16 vCPUs (AMD EPYC, Intel Xeon).", "rev-vdW-DF2 single point on a slab in our DFT code, with a search for lower electronic states, 7 runs (110 to 118 atoms): 35 to 901 s each on 16 vCPUs (AMD EPYC, Intel Xeon).", "a search for a fragment's poses with the learned potential PET-MAD (104 atoms): 305 s on 16 vCPUs (AMD EPYC).", "a search for a fragment's poses among spectators with the learned potential PET-MAD (118 atoms): 945 s on 16 vCPUs (AMD EPYC).", "r²SCAN+rVV10 single point on a slab in our DFT code, with a search for lower electronic states, 4 runs (110 to 118 atoms): 193 to 424 s each on 16 vCPUs (AMD EPYC, Intel Xeon).", "optB88-vdW single point on a slab in our DFT code, with a search for lower electronic states, 4 runs (110 to 118 atoms): 38 to 56 s each on 16 vCPUs (AMD EPYC).", "RPBE single point on a slab in our DFT code, with a search for lower electronic states, 4 runs (110 to 118 atoms): 28 to 55 s each on 16 vCPUs (AMD EPYC, Intel Xeon).", "rev-vdW-DF2 force constants of an adsorbate by finite differences in our DFT code, 2 runs (118 atoms): 791 to 881 s each on 16 vCPUs (Intel Xeon).", "rev-vdW-DF2 relaxation with a molecule's height held in our DFT code, with the learned potential PET-MAD choosing the steps, 2 runs (118 atoms): 101 to 127 s each on 16 vCPUs (AMD EPYC)."]}